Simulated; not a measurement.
{"formula": "Tb3ONSe2", "space_group": "C2/m", "property": "point defect", "of": {"defect": "Se on O's site"}, "method": {"name": "HSE06 supercell at one k-point, with the atoms held where r²SCAN left them after a search in PBEsol, and corrected for its size", "program": "VASP 6.6.1, with our DFT code for the band gap and the permittivities, and pydefect 0.10.1 for the correction"}, "notes": ["Charges from +4 to −2 were calculated, in a supercell of 56 atoms whose images lie 9.7 Å apart. There, at one mean-value k-point, away from Γ, VASP relaxed 28 defect structures with PBEsol, and then, with r²SCAN, the best at each charge that the defect held. A relaxation stops, often at its first step in the second functional, once it is predicted to gain under 4 meV more in the first or 8 meV in the second, and that gain is counted. One that runs out of steps may have up to 50 meV left. The size correction (after Kumagai and Oba) uses a static permittivity of 13.0 to 16.6 by axis.", "A real Tb ion may take a hole itself, and turn tetravalent, so a state or level that has holes on other atoms may not be real.", "The remaining notes are on the crystal's structure and ground state.", "Tb is calculated as trivalent, with its 4f electrons held in the core, so their moment and levels are left out. Its PAW file is pslibrary's, regenerated with an added f projector that was set by agreement with VASP.", "Tb's filled 4f level can really lie above the anions' bands, and narrow the gap greatly.", "The gap in r²SCAN is usually too narrow, unless a real 4f level lies inside it."], "caution": "Some of these results are doubtful; see the notes after them.", "structure": {"cell": {"a": 15.548, "b": 3.914, "c": 9.753, "beta": 98.17}, "sites": [["Tb", "4i", 0.0476, 0, 0.2586], ["Tb", "4i", 0.1943, 0, 0.675], ["Tb", "4i", 0.3926, 0, 0.0555], ["O", "4i", 0.4627, 0, 0.8623], ["N", "4i", 0.0952, 0, 0.811], ["Se", "4i", 0.2141, 0, 0.1497], ["Se", "4i", 0.3702, 0, 0.5289]], "relaxed_in": "r²SCAN", "starting_structure": "a calculated one from the Materials Project"}, "values": {"host_band_gap_eV": 2.94, "stable_charges": [2, 0], "transition_levels": [{"charges": "+2/0", "above_valence_band_eV": 1.17, "below_conduction_band_eV": 1.77}]}, "ground_state": {"method": "r²SCAN", "program": "our DFT code", "energy_above_hull_meV_per_atom": 2, "magnetic_order_without_4f_moments": "none"}, "notes_on_the_results": {"notes": ["VASP then ran HSE06 on four of the defect's structures and on the perfect cell, with the atoms held. Those are the states that were stable in r²SCAN or might become so, and the hybrid hasn't tested any other charge. The valence-band top is the perfect cell's highest level, moved by r²SCAN's step from its k-point to the true top, and the gap of 2.9 eV is HSE06's by our DFT code. The 4f electrons of Tb are held in the core, so any band edge, level or trapping that they would bring is left out.", "As the Fermi level rises through the gap, the defect's charge goes from +2 to 0. (+2/0) lies 1.17 eV above the valence-band top and 1.77 eV below the conduction-band bottom. It takes more than one electron at once (negative U), and there the charge +1 lies 0.45 eV higher. No negative state was found to be stable in the gap.", "Counting from the valence-band top, the study from r²SCAN's energies, in the same gap, has (+2/0) at 1.14 eV.", "At a charge of 0, it has 4 Tb at 2.61 to 2.65 Å, 1 O at 3.02 Å and 2 N at 3.14 to 3.18 Å, where O had 4 Tb at 2.28 to 2.31 Å, 1 O at 2.77 Å and 2 N at 2.94 Å. At a charge of +2, it has 1 Se at 2.60 Å and 4 Tb at 2.89 to 3.14 Å, where O had 4 Tb at 2.28 to 2.31 Å and 1 O at 2.77 Å (of which 3 Tb are now 3.22 to 5.53 Å away and 1 O is now 5.94 Å away), and lies 3.4 Å off the site, and one Se atom has moved 2.1 Å off its site, and two Se have formed a bond of 2.52 Å.", "At a charge of +2 it has moved so far that it is really an interstitial beside a vacancy. An electron that might trap itself beside it wasn't sought. Only the nearest neighbours are listed, so longer bonds may be left out.", "HSE06 often makes so wide a gap too narrow, by a few tenths of an eV or, in the widest, by over 2 eV, so levels may lie further from one edge or both than is given, and one just inside the true gap may be missed."], "on_the_method": {"known_error": "This sort of defect wasn't checked systematically, but donors' levels deeper than 0.1 eV were 0.3 eV from measured ones on average, and anion vacancies' 0.5 eV."}}, "run_times": {"this_property": ["Our DFT code, r²SCAN single point (14 atoms, 36 k-points): 11 s on 4 vCPUs (AMD EPYC).", "Our DFT code, HSE06 single point with band energies (14 atoms, 36 k-points, bands at 2 k-points): 2.6 min on 16 vCPUs (AMD EPYC).", "Our DFT code, r²SCAN single point with band energies (14 atoms, 81 k-points, bands at 4 k-points): 24 s on 4 vCPUs (AMD EPYC).", "Our DFT code, r²SCAN DFPT Γ-point phonons, permittivity and Born charges with their ground state (14 atoms, 60 k-points, 768-point k-mesh for the field's response in a reduced basis): 24 min on 16 vCPUs (AMD EPYC).", "pydefect, finite-size charge corrections, 34 runs: 2 to 4 s each on 4 vCPUs, summing to 86 s.", "Its runs, timed or not, include those on the perfect crystal, and the semilocal search for the defect's structures."]}}